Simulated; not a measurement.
{"formula": "ErFe4Al8", "space_group": "I4/mmm", "property": "magnetic moments under pressure", "method": {"name": "r²SCAN, from cells of slightly less and more volume with the shape and atoms relaxed, at 0 K", "program": "our DFT code", "known_error": "In our tests of r²SCAN on three strongly magnetic metals, the net moment's fall with pressure was within 12% of the measured one in two of them, but three times too small in YFe₂, and in 29 crystals whose d ln m/d ln V was 1 or more, another meta-GGA found no magnetic order in half, and typically differed by a factor of two in the rest; none of those tests used our PAW files with 4f in the core."}, "notes": ["The remaining notes are on the crystal's structure and ground state.", "Er is calculated as trivalent, with its 4f electrons held in the core, so their moment and levels are left out. Its PAW file is pslibrary's, regenerated with an added f projector that was set by agreement with VASP.", "r²SCAN can give a metal moments that are too large, or that the real one lacks, and can choose the wrong order."], "values": {"log_moment_slope_with_log_volume": 1.54, "hydrostatic_bulk_modulus_GPa": 120}, "structure": {"cell": {"a": 8.686, "c": 4.99}, "sites": [["Er", "2a", 0, 0, 0], ["Fe", "8f", 0.25, 0.25, 0.25], ["Al", "8i", 0.3409, 0, 0], ["Al", "8j", 0.2785, 0.5, 0]], "relaxed_in": "r²SCAN", "starting_structure": "a calculated one from the Materials Project"}, "ground_state": {"method": "r²SCAN", "program": "our DFT code", "energy_above_hull_meV_per_atom": 0, "magnetic_order_without_4f_moments": "ferromagnetic"}, "notes_on_the_results": {"notes": ["With 2% less and more volume (steps of 0.02 in ln V), and the shape and atoms relaxed, in the same magnetic order, the pressure changes by +2.51 and −2.28 GPa, which is a bulk modulus of 120 GPa. Each 1% of volume changes a by 0.33% and c by 0.34%.", "The integral of the spin density's size, which is 0.73 μB per atom, changes by −3.02% when squeezed and by +3.16% when stretched, so d ln m/d ln V is 1.54. The net moment changes by −0.212 and +0.211 μB per formula unit."]}, "run_times": {"this_property": ["Our DFT code, r²SCAN relaxation in a fixed cell, 5 runs (13 atoms, 500 k-points, spin-polarised): from 16 s (1 step) to 24 s (3 steps) on 16 vCPUs (AMD EPYC), summing to 1.7 min."]}}